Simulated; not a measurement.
{"material": "amorphous Y₀.₇Al₀.₃O₁.₅ on GaN", "family": "amorphous insulators on GaN and silicon carbide", "design": {"channel": "GaN", "host": "Y", "guest": "Al", "share": 0.3, "nitrogen": 0}, "what": "one periodic stack of amorphous Y₀.₇Al₀.₃O₁.₅ and GaN(0001), with two interfaces", "formula": "Al13Ga120Y31H18N120O75", "method": "Quenched from the melt with the learned potential PET-MAD, and partly relaxed in r²SCAN with the channel's inner planes held. The barriers use this stack's line-up, HSE06 edges for the channel, and dielectric-dependent PBE0 edges for the vibrating glass. The channel is two mirrored halves, whose backs are capped with hydrogen and face each other across a gap.", "check_against_measurements": {"summary": "Barriers for holes were compared with 18 photoemission values from three groups, mostly of simple oxides on GaN. A change of insulator within one group's values was 0.63 eV off, against 1.03 eV for predicting no change, but among the metal oxides alone it was hardly better than predicting no change. Barriers for electrons failed the same check (1.6 eV off, no better than no change), and oxynitrides, the interface's own dipole and the other properties are unchecked.", "properties": {"barrier for holes": {"bar": "missed, with an error in a change of 0.63 eV, where 0.5 was allowed and predicting no change gives 1.03", "least_change_taken_as_resolved": "0.65 eV"}}, "failed": {"barrier for electrons": "an error in a change of 1.63 eV, against a bar of 0.50 and 1.60 for predicting no change"}}, "known_limit": "Against 12 measured cases on GaN and SiC, ten of this method's conduction edges were within about 0.8 eV, as often high as low. MgO's was about 3 eV too low, and that of an oxide of Al and Ti 1.5 eV too high. So a change in the barrier for electrons between insulators was no better than predicting none.", "caveats": ["By our own rule, a cell is partly crystallised if its cations' strongest Bragg peak is over half a perfect crystal's. Glassy ones have 0.15 to 0.4 of it, and some lie between.", "The hybrid's gaps of these glasses can miss those of real films by about 2 eV either way. Silica's is 9.9 eV against a measured 8.9 (Afanas'ev and Stesmans, 2000), and MgO's barriers on GaN are 2.3 eV for holes and 0.1 for electrons, against a measured 1.2 and 2.8 (Supardan and colleagues, 2019)."], "quench_ps": 13.8, "partly_crystallised": false, "strongest_bragg_peak_of_the_cations": 0.216, "barriers_ev": {"electrons": 1.697, "holes": 1.03}, "r2scan_gap_at_one_k_point_ev": 2.281, "largest_force_left_ev_angstrom": 0.281, "structure_from_learned_potential": {"lattice_angstrom": [[9.567, 5.524, 0.0], [-9.567, 5.524, 0.0], [0.0, 0.0, 46.863]], "sites_fractional": [["Ga", 0.0006, 0.5078, 0.6011], ["Ga", 0.1651, 0.8397, 0.5987], ["Ga", 0.995, 0.0007, 0.5953], ["Ga", 0.1629, 0.3359, 0.6004], ["Ga", 0.3345, 0.6696, 0.5982], ["Ga", 0.3294, 0.1684, 0.5988], ["Ga", 0.4968, 0.4963, 0.5961], ["Ga", 0.6674, 0.8352, 0.5962], ["Ga", 0.4969, 0.9988, 0.6005], ["Ga", 0.6697, 0.3359, 0.5987], ["Ga", 0.8298, 0.6659, 0.5991], ["Ga", 0.8321, 0.1661, 0.6018], ["N", 0.1681, 0.6727, 0.5861], ["N", 0.3318, 0.0034, 0.5859], ["N", 0.1651, 0.1714, 0.5847], ["N", 0.3297, 0.4993, 0.5847], ["N", 0.4999, 0.8363, 0.5844], ["N", 0.4983, 0.3304, 0.5852], ["N", 0.6642, 0.6638, 0.5843], ["N", 0.8302, 0.0039, 0.584], ["N", 0.6657, 0.1652, 0.5862], ["N", 0.8354, 0.5026, 0.5848], ["N", 0.9968, 0.8322, 0.5843], ["N", 0.997, 0.3372, 0.5876], ["Ga", 0.1665, 0.6671, 0.5438], ["Ga", 0.3335, 0.0004, 0.5436], ["Ga", 0.1672, 0.1683, 0.5432], ["Ga", 0.3322, 0.4997, 0.5432], ["Ga", 0.4997, 0.8341, 0.5431], ["Ga", 0.5001, 0.3324, 0.5431], ["Ga", 0.6671, 0.6663, 0.5428], ["Ga", 0.8327, 0.0013, 0.5427], ["Ga", 0.6669, 0.1659, 0.5443], ["Ga", 0.8341, 0.5004, 0.5435], ["Ga", 0.9995, 0.8324, 0.5429], ["Ga", 0.9992, 0.3337, 0.5446], ["N", 0.0, 0.5, 0.5296], ["N", 0.1667, 0.8333, 0.5296], ["N", 0.0, 0.0, 0.5296], ["N", 0.1667, 0.3333, 0.5296], ["N", 0.3333, 0.6667, 0.5296], ["N", 0.3333, 0.1667, 0.5296], ["N", 0.5, 0.5, 0.5296], ["N", 0.6667, 0.8333, 0.5296], ["N", 0.5, 0.0, 0.5296], ["N", 0.6667, 0.3333, 0.5296], ["N", 0.8333, 0.6667, 0.5296], ["N", 0.8333, 0.1667, 0.5296], ["Ga", 0.0, 0.5, 0.4879], ["Ga", 0.1667, 0.8333, 0.4879], ["Ga", 0.0, 0.0, 0.4879], ["Ga", 0.1667, 0.3333, 0.4879], ["Ga", 0.3333, 0.6667, 0.4879], ["Ga", 0.3333, 0.1667, 0.4879], ["Ga", 0.5, 0.5, 0.4879], ["Ga", 0.6667, 0.8333, 0.4879], ["Ga", 0.5, 0.0, 0.4879], ["Ga", 0.6667, 0.3333, 0.4879], ["Ga", 0.8333, 0.6667, 0.4879], ["Ga", 0.8333, 0.1667, 0.4879], ["N", 0.1667, 0.6667, 0.4742], ["N", 0.3333, 1.0, 0.4742], ["N", 0.1667, 0.1667, 0.4742], ["N", 0.3333, 0.5, 0.4742], ["N", 0.5, 0.8333, 0.4742], ["N", 0.5, 0.3333, 0.4742], ["N", 0.6667, 0.6667, 0.4742], ["N", 0.8333, 1.0, 0.4742], ["N", 0.6667, 0.1667, 0.4742], ["N", 0.8333, 0.5, 0.4742], ["N", 0.0, 0.8333, 0.4742], ["N", 1.0, 0.3333, 0.4742], ["Ga", 0.1667, 0.6667, 0.4325], ["Ga", 0.3333, 1.0, 0.4325], ["Ga", 0.1667, 0.1667, 0.4325], ["Ga", 0.3333, 0.5, 0.4325], ["Ga", 0.5, 0.8333, 0.4325], ["Ga", 0.5, 0.3333, 0.4325], ["Ga", 0.6667, 0.6667, 0.4325], ["Ga", 0.8333, 1.0, 0.4325], ["Ga", 0.6667, 0.1667, 0.4325], ["Ga", 0.8333, 0.5, 0.4325], ["Ga", 0.0, 0.8333, 0.4325], ["Ga", 1.0, 0.3333, 0.4325], ["N", 0.0, 0.5, 0.4188], ["N", 0.1667, 0.8333, 0.4188], ["N", 0.0, 0.0, 0.4188], ["N", 0.1667, 0.3333, 0.4188], ["N", 0.3333, 0.6667, 0.4188], ["N", 0.3333, 0.1667, 0.4188], ["N", 0.5, 0.5, 0.4188], ["N", 0.6667, 0.8333, 0.4188], ["N", 0.5, 0.0, 0.4188], ["N", 0.6667, 0.3333, 0.4188], ["N", 0.8333, 0.6667, 0.4188], ["N", 0.8333, 0.1667, 0.4188], ["Ga", 0.0, 0.5, 0.377], ["Ga", 0.1667, 0.8333, 0.377], ["Ga", 0.0, 0.0, 0.377], ["Ga", 0.1667, 0.3333, 0.377], ["Ga", 0.3333, 0.6667, 0.377], ["Ga", 0.3333, 0.1667, 0.377], ["Ga", 0.5, 0.5, 0.377], ["Ga", 0.6667, 0.8333, 0.377], ["Ga", 0.5, 0.0, 0.377], ["Ga", 0.6667, 0.3333, 0.377], ["Ga", 0.8333, 0.6667, 0.377], ["Ga", 0.8333, 0.1667, 0.377], ["N", 0.1667, 0.6667, 0.3634], ["N", 0.3333, 1.0, 0.3634], ["N", 0.1667, 0.1667, 0.3634], ["N", 0.3333, 0.5, 0.3634], ["N", 0.5, 0.8333, 0.3634], ["N", 0.5, 0.3333, 0.3634], ["N", 0.6667, 0.6667, 0.3634], ["N", 0.8333, 1.0, 0.3634], ["N", 0.6667, 0.1667, 0.3634], ["N", 0.8333, 0.5, 0.3634], ["N", 0.0, 0.8333, 0.3634], ["N", 1.0, 0.3333, 0.3634], ["H", 0.3333, 1.0, 0.3416], ["H", 0.1667, 0.1667, 0.3416], ["H", 0.3333, 0.5, 0.3416], ["H", 0.5, 0.8333, 0.3416], ["H", 0.6667, 0.6667, 0.3416], ["H", 0.6667, 0.1667, 0.3416], ["H", 0.8333, 0.5, 0.3416], ["H", 0.0, 0.8333, 0.3416], ["H", 1.0, 0.3333, 0.3416], ["Ga", 0.0021, 0.5087, 0.9987], ["Ga", 0.1705, 0.8375, 0.0021], ["Ga", 0.0069, 0.0033, 0.0032], ["Ga", 0.1697, 0.3328, 0.9999], ["Ga", 0.3302, 0.662, 0.9975], ["Ga", 0.3363, 0.1713, 0.0011], ["Ga", 0.5009, 0.5029, 0.004], ["Ga", 0.6699, 0.8372, 0.0016], ["Ga", 0.5037, 0.0029, 0.9987], ["Ga", 0.6694, 0.3387, 0.998], ["Ga", 0.8407, 0.6739, 0.9998], ["Ga", 0.8357, 0.1684, 0.0014], ["N", 0.1699, 0.6688, 0.0136], ["N", 0.3389, 0.0049, 0.0134], ["N", 0.1725, 0.1721, 0.0153], ["N", 0.3321, 0.5013, 0.0145], ["N", 0.4976, 0.8322, 0.0124], ["N", 0.5049, 0.3355, 0.0144], ["N", 0.6722, 0.6706, 0.0137], ["N", 0.8355, 0.0031, 0.0155], ["N", 0.6682, 0.1709, 0.0128], ["N", 0.8348, 0.5032, 0.013], ["N", 0.0031, 0.8342, 0.0154], ["N", 0.0038, 0.3398, 0.012], ["Ga", 0.1674, 0.6664, 0.0552], ["Ga", 0.3345, 0.0009, 0.0554], ["Ga", 0.1679, 0.168, 0.0562], ["Ga", 0.3324, 0.5005, 0.0557], ["Ga", 0.4988, 0.8328, 0.0547], ["Ga", 0.5011, 0.3329, 0.0557], ["Ga", 0.6684, 0.6678, 0.0557], ["Ga", 0.8334, 0.0004, 0.0563], ["Ga", 0.6664, 0.1673, 0.0549], ["Ga", 0.8334, 0.5001, 0.0549], ["Ga", 1.0, 0.8328, 0.0563], ["Ga", 0.001, 0.3348, 0.0548], ["N", 0.0, 0.5, 0.0691], ["N", 0.1667, 0.8333, 0.0691], ["N", 0.0, 0.0, 0.0691], ["N", 0.1667, 0.3333, 0.0691], ["N", 0.3333, 0.6667, 0.0691], ["N", 0.3333, 0.1667, 0.0691], ["N", 0.5, 0.5, 0.0691], ["N", 0.6667, 0.8333, 0.0691], ["N", 0.5, 0.0, 0.0691], ["N", 0.6667, 0.3333, 0.0691], ["N", 0.8333, 0.6667, 0.0691], ["N", 0.8333, 0.1667, 0.0691], ["Ga", 0.0, 0.5, 0.1108], ["Ga", 0.1667, 0.8333, 0.1108], ["Ga", 0.0, 0.0, 0.1108], ["Ga", 0.1667, 0.3333, 0.1108], ["Ga", 0.3333, 0.6667, 0.1108], ["Ga", 0.3333, 0.1667, 0.1108], ["Ga", 0.5, 0.5, 0.1108], ["Ga", 0.6667, 0.8333, 0.1108], ["Ga", 0.5, 0.0, 0.1108], ["Ga", 0.6667, 0.3333, 0.1108], ["Ga", 0.8333, 0.6667, 0.1108], ["Ga", 0.8333, 0.1667, 0.1108], ["N", 0.1667, 0.6667, 0.1245], ["N", 0.3333, 1.0, 0.1245], ["N", 0.1667, 0.1667, 0.1245], ["N", 0.3333, 0.5, 0.1245], ["N", 0.5, 0.8333, 0.1245], ["N", 0.5, 0.3333, 0.1245], ["N", 0.6667, 0.6667, 0.1245], ["N", 0.8333, 1.0, 0.1245], ["N", 0.6667, 0.1667, 0.1245], ["N", 0.8333, 0.5, 0.1245], ["N", 0.0, 0.8333, 0.1245], ["N", 1.0, 0.3333, 0.1245], ["Ga", 0.1667, 0.6667, 0.1663], ["Ga", 0.3333, 1.0, 0.1663], ["Ga", 0.1667, 0.1667, 0.1663], ["Ga", 0.3333, 0.5, 0.1663], ["Ga", 0.5, 0.8333, 0.1663], ["Ga", 0.5, 0.3333, 0.1663], ["Ga", 0.6667, 0.6667, 0.1663], ["Ga", 0.8333, 1.0, 0.1663], ["Ga", 0.6667, 0.1667, 0.1663], ["Ga", 0.8333, 0.5, 0.1663], ["Ga", 0.0, 0.8333, 0.1663], ["Ga", 1.0, 0.3333, 0.1663], ["N", 0.0, 0.5, 0.1799], ["N", 0.1667, 0.8333, 0.1799], ["N", 0.0, 0.0, 0.1799], ["N", 0.1667, 0.3333, 0.1799], ["N", 0.3333, 0.6667, 0.1799], ["N", 0.3333, 0.1667, 0.1799], ["N", 0.5, 0.5, 0.1799], ["N", 0.6667, 0.8333, 0.1799], ["N", 0.5, 0.0, 0.1799], ["N", 0.6667, 0.3333, 0.1799], ["N", 0.8333, 0.6667, 0.1799], ["N", 0.8333, 0.1667, 0.1799], ["Ga", 0.0, 0.5, 0.2217], ["Ga", 0.1667, 0.8333, 0.2217], ["Ga", 0.0, 0.0, 0.2217], ["Ga", 0.1667, 0.3333, 0.2217], ["Ga", 0.3333, 0.6667, 0.2217], ["Ga", 0.3333, 0.1667, 0.2217], ["Ga", 0.5, 0.5, 0.2217], ["Ga", 0.6667, 0.8333, 0.2217], ["Ga", 0.5, 0.0, 0.2217], ["Ga", 0.6667, 0.3333, 0.2217], ["Ga", 0.8333, 0.6667, 0.2217], ["Ga", 0.8333, 0.1667, 0.2217], ["N", 0.1667, 0.6667, 0.2353], ["N", 0.3333, 1.0, 0.2353], ["N", 0.1667, 0.1667, 0.2353], ["N", 0.3333, 0.5, 0.2353], ["N", 0.5, 0.8333, 0.2353], ["N", 0.5, 0.3333, 0.2353], ["N", 0.6667, 0.6667, 0.2353], ["N", 0.8333, 1.0, 0.2353], ["N", 0.6667, 0.1667, 0.2353], ["N", 0.8333, 0.5, 0.2353], ["N", 0.0, 0.8333, 0.2353], ["N", 1.0, 0.3333, 0.2353], ["H", 0.3333, 1.0, 0.2571], ["H", 0.1667, 0.1667, 0.2571], ["H", 0.3333, 0.5, 0.2571], ["H", 0.5, 0.8333, 0.2571], ["H", 0.6667, 0.6667, 0.2571], ["H", 0.6667, 0.1667, 0.2571], ["H", 0.8333, 0.5, 0.2571], ["H", 0.0, 0.8333, 0.2571], ["H", 1.0, 0.3333, 0.2571], ["O", 0.9571, 0.6731, 0.6885], ["Y", 0.4286, 0.0301, 0.7408], ["Y", 0.0619, 0.8886, 0.8682], ["O", 0.9889, 0.9965, 0.6339], ["O", 0.878, 0.9948, 0.9169], ["O", 0.7788, 0.4504, 0.8336], ["O", 0.431, 0.1184, 0.8432], ["O", 0.0682, 0.4546, 0.7672], ["O", 0.6333, 0.936, 0.8957], ["O", 0.4994, 0.7891, 0.7361], ["O", 0.5611, 0.2699, 0.689], ["Y", 0.4846, 0.9833, 0.8708], ["O", 0.9091, 0.3, 0.9086], ["Y", 0.751, 0.9821, 0.8384], ["O", 0.2658, 0.8206, 0.7627], ["O", 0.4884, 0.4322, 0.8563], ["O", 0.1363, 0.6815, 0.8116], ["O", 0.3691, 0.6755, 0.6367], ["O", 0.6282, 0.6906, 0.9101], ["Y", 0.1158, 0.4511, 0.933], ["Al", 0.324, 0.34, 0.6526], ["O", 0.3734, 0.7055, 0.8726], ["O", 0.0033, 0.0093, 0.9655], ["O", 0.1448, 0.8599, 0.6402], ["Al", 0.7448, 0.8614, 0.8963], ["Y", 0.9767, 0.9259, 0.7884], ["O", 0.6054, 0.5102, 0.7152], ["Y", 0.2874, 0.9181, 0.8117], ["O", 0.5093, 0.1449, 0.9051], ["Y", 0.9272, 0.5244, 0.7924], ["O", 0.8585, 0.6756, 0.9592], ["O", 0.0634, 0.7415, 0.9086], ["O", 0.8567, 0.886, 0.8673], ["Y", 0.6519, 0.1661, 0.6637], ["O", 0.105, 0.9415, 0.8234], ["O", 0.8408, 0.6576, 0.6383], ["Al", 0.5159, 0.6609, 0.6468], ["Y", 0.702, 0.1976, 0.933], ["O", 0.8329, 0.1484, 0.962], ["O", 0.6833, 0.3446, 0.637], ["O", 0.0075, 0.8648, 0.7443], ["O", 0.8484, 0.0179, 0.799], ["O", 0.1116, 0.1596, 0.7731], ["O", 0.8021, 0.2872, 0.7842], ["Al", 0.6504, 0.9406, 0.7226], ["O", 0.1926, 0.338, 0.9598], ["O", 0.3212, 0.6419, 0.9577], ["O", 0.347, 0.3657, 0.6893], ["O", 0.8159, 0.688, 0.7887], ["Y", 0.4312, 0.5411, 0.8845], ["O", 0.1636, 0.843, 0.9629], ["Al", 0.1373, 0.0158, 0.6517], ["O", 0.4502, 0.3841, 0.9156], ["Y", 0.3163, 0.0079, 0.9348], ["Y", 0.4966, 0.8139, 0.9357], ["O", 0.6291, 0.9755, 0.6858], ["O", 0.9519, 0.1796, 0.8523], ["O", 0.8309, 0.1502, 0.6418], ["Y", 0.8232, 0.9677, 0.6655], ["O", 0.2433, 0.8579, 0.8613], ["O", 0.2154, 0.3904, 0.9004], ["Y", 0.657, 0.5607, 0.8241], ["Y", 0.7958, 0.6703, 0.741], ["Y", 0.8554, 0.3155, 0.7343], ["O", 0.6916, 0.1483, 0.8485], ["Y", 0.4066, 0.2331, 0.8768], ["O", 0.5503, 0.3902, 0.7964], ["O", 0.4907, 0.4909, 0.965], ["O", 0.6008, 0.7237, 0.8414], ["O", 0.4811, 0.4889, 0.6373], ["O", 0.687, 0.8583, 0.9623], ["O", 0.8444, 0.3655, 0.6885], ["O", 0.2157, 0.599, 0.7003], ["O", 0.4156, 0.1018, 0.7842], ["O", 0.0022, 0.2598, 0.7126], ["Y", 0.0367, 0.1731, 0.8918], ["O", 0.3407, 0.845, 0.9127], ["Al", 0.4688, 0.3308, 0.7075], ["Y", 0.7395, 0.4826, 0.6741], ["O", 0.1884, 0.085, 0.8915], ["Al", 0.2115, 0.7316, 0.8875], ["Al", 0.4477, 0.728, 0.8374], ["O", 0.6808, 0.3529, 0.9578], ["Y", 0.6578, 0.5344, 0.9374], ["O", 0.0172, 0.4146, 0.8246], ["Al", 0.0048, 0.6956, 0.6523], ["Y", 0.3521, 0.2902, 0.774], ["Y", 0.0402, 0.0849, 0.7246], ["Al", 0.022, 0.7024, 0.9454], ["O", 0.0277, 0.5533, 0.6406], ["O", 0.3743, 0.2103, 0.7342], ["O", 0.8928, 0.5457, 0.7451], ["Y", 0.9847, 0.2518, 0.7946], ["O", 0.671, 0.8089, 0.6351], ["Y", 0.1199, 0.743, 0.7229], ["O", 0.098, 0.5631, 0.8727], ["O", 0.5062, 0.0064, 0.9583], ["O", 0.2939, 0.1725, 0.6395], ["Y", 0.2778, 0.6259, 0.7742], ["Al", 0.1552, 0.5723, 0.8365], ["Y", 0.8798, 0.3416, 0.8611], ["O", 0.4807, 0.9914, 0.6395], ["O", 0.8099, 0.937, 0.7186], ["Y", 0.4022, 0.8232, 0.6739], ["O", 0.3387, 0.1874, 0.9613], ["O", 0.071, 0.0241, 0.6844], ["Y", 0.6071, 0.2312, 0.8108], ["O", 0.3092, 0.5845, 0.8208], ["O", 0.6572, 0.096, 0.7369], ["O", 0.5222, 0.6989, 0.682], ["O", 0.1778, 0.351, 0.6408], ["O", 0.3587, 0.486, 0.7604], ["Al", 0.8554, 0.0023, 0.953], ["Y", 0.0589, 0.413, 0.6747], ["Y", 0.4059, 0.5719, 0.7163], ["O", 0.0149, 0.5451, 0.9588], ["O", 0.3067, 0.9062, 0.7034], ["O", 0.4874, 0.8933, 0.8261], ["Al", 0.3487, 0.3418, 0.9475]]}, "structure_after_r2scan": {"lattice_angstrom": [[9.567, 5.524, 0.0], [-9.567, 5.524, 0.0], [0.0, 0.0, 46.863]], "sites_fractional": [["Ga", 0.0004, 0.5053, 0.6009], ["Ga", 0.1638, 0.8361, 0.5987], ["Ga", 0.9957, 0.9994, 0.5954], ["Ga", 0.1638, 0.3342, 0.5997], ["Ga", 0.3351, 0.6677, 0.5976], ["Ga", 0.3289, 0.1657, 0.5987], ["Ga", 0.4968, 0.4943, 0.5959], ["Ga", 0.6678, 0.8337, 0.597], ["Ga", 0.4968, 0.9973, 0.6001], ["Ga", 0.6695, 0.3343, 0.5987], ["Ga", 0.8294, 0.6637, 0.599], ["Ga", 0.8332, 0.1667, 0.6017], ["N", 0.1681, 0.6707, 0.5859], ["N", 0.3306, 0.0007, 0.5858], ["N", 0.1655, 0.1695, 0.5843], ["N", 0.3305, 0.4977, 0.5842], ["N", 0.5012, 0.8353, 0.5843], ["N", 0.4979, 0.3283, 0.5851], ["N", 0.664, 0.6626, 0.5844], ["N", 0.8304, 0.0028, 0.5844], ["N", 0.6661, 0.1642, 0.5861], ["N", 0.835, 0.5006, 0.5847], ["N", 0.9963, 0.8304, 0.5842], ["N", 0.9981, 0.3363, 0.587], ["Ga", 0.1664, 0.667, 0.5439], ["Ga", 0.3332, 0.0001, 0.5437], ["Ga", 0.1672, 0.168, 0.5431], ["Ga", 0.3323, 0.4994, 0.543], ["Ga", 0.5002, 0.8342, 0.5433], ["Ga", 0.5, 0.3321, 0.5432], ["Ga", 0.6671, 0.6663, 0.543], ["Ga", 0.8325, 0.0012, 0.5431], ["Ga", 0.6669, 0.1658, 0.5444], ["Ga", 0.8341, 0.5002, 0.5436], ["Ga", 0.9994, 0.8321, 0.5431], ["Ga", 0.9993, 0.3337, 0.5445], ["N", 0.0, 0.5, 0.5296], ["N", 0.1667, 0.8333, 0.5296], ["N", 0.0, 0.0, 0.5296], ["N", 0.1667, 0.3333, 0.5296], ["N", 0.3333, 0.6667, 0.5296], ["N", 0.3333, 0.1667, 0.5296], ["N", 0.5, 0.5, 0.5296], ["N", 0.6667, 0.8333, 0.5296], ["N", 0.5, 0.0, 0.5296], ["N", 0.6667, 0.3333, 0.5296], ["N", 0.8333, 0.6667, 0.5296], ["N", 0.8333, 0.1667, 0.5296], ["Ga", 0.0, 0.5, 0.4879], ["Ga", 0.1667, 0.8333, 0.4879], ["Ga", 0.0, 0.0, 0.4879], ["Ga", 0.1667, 0.3333, 0.4879], ["Ga", 0.3333, 0.6667, 0.4879], ["Ga", 0.3333, 0.1667, 0.4879], ["Ga", 0.5, 0.5, 0.4879], ["Ga", 0.6667, 0.8333, 0.4879], ["Ga", 0.5, 0.0, 0.4879], ["Ga", 0.6667, 0.3333, 0.4879], ["Ga", 0.8333, 0.6667, 0.4879], ["Ga", 0.8333, 0.1667, 0.4879], ["N", 0.1667, 0.6667, 0.4742], ["N", 0.3333, 1.0, 0.4742], ["N", 0.1667, 0.1667, 0.4742], ["N", 0.3333, 0.5, 0.4742], ["N", 0.5, 0.8333, 0.4742], ["N", 0.5, 0.3333, 0.4742], ["N", 0.6667, 0.6667, 0.4742], ["N", 0.8333, 1.0, 0.4742], ["N", 0.6667, 0.1667, 0.4742], ["N", 0.8333, 0.5, 0.4742], ["N", 0.0, 0.8333, 0.4742], ["N", 1.0, 0.3333, 0.4742], ["Ga", 0.1667, 0.6667, 0.4325], ["Ga", 0.3333, 1.0, 0.4325], ["Ga", 0.1667, 0.1667, 0.4325], ["Ga", 0.3333, 0.5, 0.4325], ["Ga", 0.5, 0.8333, 0.4325], ["Ga", 0.5, 0.3333, 0.4325], ["Ga", 0.6667, 0.6667, 0.4325], ["Ga", 0.8333, 1.0, 0.4325], ["Ga", 0.6667, 0.1667, 0.4325], ["Ga", 0.8333, 0.5, 0.4325], ["Ga", 0.0, 0.8333, 0.4325], ["Ga", 1.0, 0.3333, 0.4325], ["N", 0.0, 0.5, 0.4188], ["N", 0.1667, 0.8333, 0.4188], ["N", 0.0, 0.0, 0.4188], ["N", 0.1667, 0.3333, 0.4188], ["N", 0.3333, 0.6667, 0.4188], ["N", 0.3333, 0.1667, 0.4188], ["N", 0.5, 0.5, 0.4188], ["N", 0.6667, 0.8333, 0.4188], ["N", 0.5, 0.0, 0.4188], ["N", 0.6667, 0.3333, 0.4188], ["N", 0.8333, 0.6667, 0.4188], ["N", 0.8333, 0.1667, 0.4188], ["Ga", 0.0, 0.5, 0.377], ["Ga", 0.1667, 0.8333, 0.377], ["Ga", 0.0, 0.0, 0.377], ["Ga", 0.1667, 0.3333, 0.377], ["Ga", 0.3333, 0.6667, 0.377], ["Ga", 0.3333, 0.1667, 0.377], ["Ga", 0.5, 0.5, 0.377], ["Ga", 0.6667, 0.8333, 0.377], ["Ga", 0.5, 0.0, 0.377], ["Ga", 0.6667, 0.3333, 0.377], ["Ga", 0.8333, 0.6667, 0.377], ["Ga", 0.8333, 0.1667, 0.377], ["N", 0.1667, 0.6667, 0.3634], ["N", 0.3333, 1.0, 0.3634], ["N", 0.1667, 0.1667, 0.3634], ["N", 0.3333, 0.5, 0.3634], ["N", 0.5, 0.8333, 0.3634], ["N", 0.5, 0.3333, 0.3634], ["N", 0.6667, 0.6667, 0.3634], ["N", 0.8333, 1.0, 0.3634], ["N", 0.6667, 0.1667, 0.3634], ["N", 0.8333, 0.5, 0.3634], ["N", 0.0, 0.8333, 0.3634], ["N", 1.0, 0.3333, 0.3634], ["H", 0.3333, 1.0, 0.3416], ["H", 0.1667, 0.1667, 0.3416], ["H", 0.3333, 0.5, 0.3416], ["H", 0.5, 0.8333, 0.3416], ["H", 0.6667, 0.6667, 0.3416], ["H", 0.6667, 0.1667, 0.3416], ["H", 0.8333, 0.5, 0.3416], ["H", 0.0, 0.8333, 0.3416], ["H", 1.0, 0.3333, 0.3416], ["Ga", 0.0012, 0.5027, 0.9989], ["Ga", 0.1654, 0.8308, 0.0017], ["Ga", 0.0039, 0.9996, 0.0016], ["Ga", 0.1687, 0.3308, 0.0004], ["Ga", 0.3295, 0.6593, 0.9982], ["Ga", 0.333, 0.1646, 0.001], ["Ga", 0.4968, 0.4978, 0.0037], ["Ga", 0.6661, 0.835, 0.0009], ["Ga", 0.4977, 0.9955, 0.9984], ["Ga", 0.6659, 0.3352, 0.9985], ["Ga", 0.8368, 0.6682, 0.9992], ["Ga", 0.8356, 0.1674, 0.0005], ["N", 0.1672, 0.6645, 0.0137], ["N", 0.3342, 0.9982, 0.0133], ["N", 0.1689, 0.1666, 0.015], ["N", 0.3307, 0.4979, 0.015], ["N", 0.4962, 0.8299, 0.0131], ["N", 0.5009, 0.3304, 0.0146], ["N", 0.6691, 0.6675, 0.0129], ["N", 0.8338, 0.0014, 0.0146], ["N", 0.6656, 0.166, 0.0119], ["N", 0.8334, 0.4993, 0.013], ["N", 0.9991, 0.8305, 0.0147], ["N", 0.002, 0.3358, 0.0126], ["Ga", 0.1671, 0.666, 0.0552], ["Ga", 0.3339, 0.9999, 0.0553], ["Ga", 0.1671, 0.1671, 0.0559], ["Ga", 0.3323, 0.5002, 0.0559], ["Ga", 0.4988, 0.8327, 0.0548], ["Ga", 0.5005, 0.3324, 0.0558], ["Ga", 0.6681, 0.6675, 0.0553], ["Ga", 0.8335, 0.0004, 0.0557], ["Ga", 0.6661, 0.1666, 0.0545], ["Ga", 0.8334, 0.4999, 0.0549], ["Ga", 0.9996, 0.8327, 0.0558], ["Ga", 0.0007, 0.3343, 0.055], ["N", 0.0, 0.5, 0.0691], ["N", 0.1667, 0.8333, 0.0691], ["N", 0.0, 0.0, 0.0691], ["N", 0.1667, 0.3333, 0.0691], ["N", 0.3333, 0.6667, 0.0691], ["N", 0.3333, 0.1667, 0.0691], ["N", 0.5, 0.5, 0.0691], ["N", 0.6667, 0.8333, 0.0691], ["N", 0.5, 0.0, 0.0691], ["N", 0.6667, 0.3333, 0.0691], ["N", 0.8333, 0.6667, 0.0691], ["N", 0.8333, 0.1667, 0.0691], ["Ga", 0.0, 0.5, 0.1108], ["Ga", 0.1667, 0.8333, 0.1108], ["Ga", 0.0, 0.0, 0.1108], ["Ga", 0.1667, 0.3333, 0.1108], ["Ga", 0.3333, 0.6667, 0.1108], ["Ga", 0.3333, 0.1667, 0.1108], ["Ga", 0.5, 0.5, 0.1108], ["Ga", 0.6667, 0.8333, 0.1108], ["Ga", 0.5, 0.0, 0.1108], ["Ga", 0.6667, 0.3333, 0.1108], ["Ga", 0.8333, 0.6667, 0.1108], ["Ga", 0.8333, 0.1667, 0.1108], ["N", 0.1667, 0.6667, 0.1245], ["N", 0.3333, 1.0, 0.1245], ["N", 0.1667, 0.1667, 0.1245], ["N", 0.3333, 0.5, 0.1245], ["N", 0.5, 0.8333, 0.1245], ["N", 0.5, 0.3333, 0.1245], ["N", 0.6667, 0.6667, 0.1245], ["N", 0.8333, 1.0, 0.1245], ["N", 0.6667, 0.1667, 0.1245], ["N", 0.8333, 0.5, 0.1245], ["N", 0.0, 0.8333, 0.1245], ["N", 1.0, 0.3333, 0.1245], ["Ga", 0.1667, 0.6667, 0.1663], ["Ga", 0.3333, 1.0, 0.1663], ["Ga", 0.1667, 0.1667, 0.1663], ["Ga", 0.3333, 0.5, 0.1663], ["Ga", 0.5, 0.8333, 0.1663], ["Ga", 0.5, 0.3333, 0.1663], ["Ga", 0.6667, 0.6667, 0.1663], ["Ga", 0.8333, 1.0, 0.1663], ["Ga", 0.6667, 0.1667, 0.1663], ["Ga", 0.8333, 0.5, 0.1663], ["Ga", 0.0, 0.8333, 0.1663], ["Ga", 1.0, 0.3333, 0.1663], ["N", 0.0, 0.5, 0.1799], ["N", 0.1667, 0.8333, 0.1799], ["N", 0.0, 0.0, 0.1799], ["N", 0.1667, 0.3333, 0.1799], ["N", 0.3333, 0.6667, 0.1799], ["N", 0.3333, 0.1667, 0.1799], ["N", 0.5, 0.5, 0.1799], ["N", 0.6667, 0.8333, 0.1799], ["N", 0.5, 0.0, 0.1799], ["N", 0.6667, 0.3333, 0.1799], ["N", 0.8333, 0.6667, 0.1799], ["N", 0.8333, 0.1667, 0.1799], ["Ga", 0.0, 0.5, 0.2217], ["Ga", 0.1667, 0.8333, 0.2217], ["Ga", 0.0, 0.0, 0.2217], ["Ga", 0.1667, 0.3333, 0.2217], ["Ga", 0.3333, 0.6667, 0.2217], ["Ga", 0.3333, 0.1667, 0.2217], ["Ga", 0.5, 0.5, 0.2217], ["Ga", 0.6667, 0.8333, 0.2217], ["Ga", 0.5, 0.0, 0.2217], ["Ga", 0.6667, 0.3333, 0.2217], ["Ga", 0.8333, 0.6667, 0.2217], ["Ga", 0.8333, 0.1667, 0.2217], ["N", 0.1667, 0.6667, 0.2353], ["N", 0.3333, 1.0, 0.2353], ["N", 0.1667, 0.1667, 0.2353], ["N", 0.3333, 0.5, 0.2353], ["N", 0.5, 0.8333, 0.2353], ["N", 0.5, 0.3333, 0.2353], ["N", 0.6667, 0.6667, 0.2353], ["N", 0.8333, 1.0, 0.2353], ["N", 0.6667, 0.1667, 0.2353], ["N", 0.8333, 0.5, 0.2353], ["N", 0.0, 0.8333, 0.2353], ["N", 1.0, 0.3333, 0.2353], ["H", 0.3333, 1.0, 0.2571], ["H", 0.1667, 0.1667, 0.2571], ["H", 0.3333, 0.5, 0.2571], ["H", 0.5, 0.8333, 0.2571], ["H", 0.6667, 0.6667, 0.2571], ["H", 0.6667, 0.1667, 0.2571], ["H", 0.8333, 0.5, 0.2571], ["H", 0.0, 0.8333, 0.2571], ["H", 1.0, 0.3333, 0.2571], ["O", 0.9453, 0.6571, 0.6884], ["Y", 0.4175, 0.958, 0.7422], ["Y", 0.035, 0.8347, 0.8673], ["O", 0.993, 0.9961, 0.6338], ["O", 0.8536, 0.9858, 0.9153], ["O", 0.7398, 0.416, 0.8344], ["O", 0.3933, 0.0813, 0.8424], ["O", 0.0287, 0.3955, 0.7668], ["O", 0.6116, 0.9045, 0.89], ["O", 0.4867, 0.7909, 0.7322], ["O", 0.548, 0.2589, 0.6883], ["Y", 0.4551, 0.955, 0.8702], ["O", 0.8461, 0.2788, 0.9073], ["Y", 0.7068, 0.9375, 0.8381], ["O", 0.2388, 0.7606, 0.7623], ["O", 0.4433, 0.3994, 0.8563], ["O", 0.0974, 0.6392, 0.8112], ["O", 0.3725, 0.6728, 0.6356], ["O", 0.6071, 0.6683, 0.9106], ["Y", 0.0377, 0.3663, 0.9326], ["Al", 0.3224, 0.3344, 0.6524], ["O", 0.3462, 0.6678, 0.8767], ["O", 0.992, 0.997, 0.9636], ["O", 0.1398, 0.8493, 0.6399], ["Al", 0.7246, 0.8368, 0.896], ["Y", 0.9453, 0.8914, 0.7898], ["O", 0.5942, 0.4939, 0.7158], ["Y", 0.2571, 0.8731, 0.8112], ["O", 0.4854, 0.123, 0.9043], ["Y", 0.8875, 0.4861, 0.7923], ["O", 0.8468, 0.6549, 0.9587], ["O", 0.0458, 0.7107, 0.9088], ["O", 0.8433, 0.8601, 0.8683], ["Y", 0.649, 0.162, 0.6643], ["O", 0.077, 0.9012, 0.8239], ["O", 0.8367, 0.6484, 0.638], ["Al", 0.5173, 0.6563, 0.6469], ["Y", 0.662, 0.1781, 0.9342], ["O", 0.8487, 0.1638, 0.96], ["O", 0.679, 0.337, 0.637], ["O", 0.9882, 0.8441, 0.7466], ["O", 0.8037, 0.9698, 0.7982], ["O", 0.0766, 0.127, 0.7747], ["O", 0.7638, 0.2551, 0.7836], ["Al", 0.6507, 0.9247, 0.7194], ["O", 0.1825, 0.3254, 0.9607], ["O", 0.3312, 0.6433, 0.9597], ["O", 0.3411, 0.3604, 0.6888], ["O", 0.7853, 0.6474, 0.7886], ["Y", 0.3878, 0.4971, 0.8872], ["O", 0.1469, 0.8207, 0.9626], ["Al", 0.1375, 0.0072, 0.652], ["O", 0.4261, 0.3586, 0.916], ["Y", 0.2828, 0.9841, 0.9329], ["Y", 0.4812, 0.7987, 0.9341], ["O", 0.6315, 0.9671, 0.6832], ["O", 0.9152, 0.1408, 0.8486], ["O", 0.8409, 0.1619, 0.6417], ["Y", 0.8352, 0.9765, 0.6662], ["O", 0.2166, 0.81, 0.8601], ["O", 0.1627, 0.33, 0.9001], ["Y", 0.6179, 0.5227, 0.8234], ["Y", 0.7855, 0.6487, 0.7405], ["Y", 0.8425, 0.2885, 0.7335], ["O", 0.6556, 0.1106, 0.8454], ["Y", 0.3799, 0.2025, 0.8754], ["O", 0.5067, 0.3463, 0.7972], ["O", 0.4789, 0.4725, 0.965], ["O", 0.5701, 0.6884, 0.8412], ["O", 0.4803, 0.4836, 0.6369], ["O", 0.679, 0.8662, 0.9617], ["O", 0.8323, 0.3525, 0.6886], ["O", 0.1837, 0.5546, 0.703], ["O", 0.3954, 0.0458, 0.7825], ["O", 0.9663, 0.2081, 0.7066], ["Y", 0.0143, 0.117, 0.8847], ["O", 0.3227, 0.8301, 0.912], ["Al", 0.4538, 0.3147, 0.7083], ["Y", 0.7269, 0.472, 0.6743], ["O", 0.1671, 0.0368, 0.8908], ["Al", 0.1926, 0.6948, 0.8886], ["Al", 0.4127, 0.6866, 0.8405], ["O", 0.6637, 0.3423, 0.9585], ["Y", 0.6429, 0.5188, 0.9368], ["O", 0.9762, 0.3795, 0.8244], ["Al", 0.9985, 0.6838, 0.6526], ["Y", 0.3153, 0.2629, 0.7732], ["Y", 0.0286, 0.0518, 0.7254], ["Al", 0.009, 0.6744, 0.9455], ["O", 0.0237, 0.5435, 0.6403], ["O", 0.3431, 0.1958, 0.7338], ["O", 0.8821, 0.5222, 0.7448], ["Y", 0.9349, 0.2025, 0.7966], ["O", 0.6727, 0.8074, 0.6359], ["Y", 0.1035, 0.6928, 0.7219], ["O", 0.0677, 0.5268, 0.8738], ["O", 0.4894, 0.9913, 0.9581], ["O", 0.2924, 0.1663, 0.6392], ["Y", 0.2283, 0.5658, 0.7773], ["Al", 0.1134, 0.5337, 0.8375], ["Y", 0.8352, 0.3021, 0.8602], ["O", 0.4796, 0.9887, 0.6389], ["O", 0.7984, 0.9034, 0.7159], ["Y", 0.4047, 0.82, 0.672], ["O", 0.3253, 0.1672, 0.9614], ["O", 0.0674, 0.0076, 0.6845], ["Y", 0.5697, 0.1916, 0.8092], ["O", 0.27, 0.5433, 0.8245], ["O", 0.6562, 0.0747, 0.7351], ["O", 0.5062, 0.6831, 0.6819], ["O", 0.1771, 0.3441, 0.6395], ["O", 0.338, 0.4637, 0.7601], ["Al", 0.8484, 0.0013, 0.9517], ["Y", 0.0342, 0.3764, 0.6728], ["Y", 0.3875, 0.5582, 0.7162], ["O", 0.0076, 0.5204, 0.9586], ["O", 0.2908, 0.8699, 0.7034], ["O", 0.451, 0.8487, 0.8275], ["Al", 0.3338, 0.3222, 0.9487]]}, "definitions": "The barrier for holes is the channel's valence edge less the insulator's, and that for electrons is the insulator's conduction edge less the channel's. By our own rule, the glass's valence edge passes over one filled level for every 20 anions, which in oxides usually puts it 0.2 to 0.7 eV under the highest, and with nitrogen can put it further. Its conduction edge passes over up to as many empty levels that are spread over fewer than ten atoms.", "run_times": ["r²SCAN and HSE06 on the channel's crystal (4 atoms): 11 s on 16 vCPUs (Intel Xeon).", "melt, quench and vibrations of the glass with PET-MAD, 6 runs (100 atoms): 963 to 3,438 s each on 4 vCPUs (AMD EPYC, Intel Xeon).", "r²SCAN relaxation of the glass in the DFT code, 6 runs (100 atoms): 77 to 180 s each on 16 vCPUs (AMD EPYC, Intel Xeon).", "levels of the glass in the DFT code, once with HSE06 and twice with dielectric-dependent PBE0, 6 runs (100 atoms): 174 to 291 s each on 16 vCPUs (AMD EPYC, Intel Xeon).", "melt and quench of the insulator on the channel with PET-MAD, 10 runs (287 atoms): 664 to 2,624 s each on 16 vCPUs (AMD EPYC, Intel Xeon).", "r²SCAN relaxation of the stack in the DFT code, 10 runs (377 atoms): 373 to 701 s each on 16 vCPUs (AMD EPYC, Intel Xeon)."]}